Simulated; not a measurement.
{"formula": "NbMn2", "space_group": "P6_3/mmc", "property": "relaxed structure and ground state", "method": {"name": "RPBE", "program": "dft", "in_general": "The crystal is relaxed with density functional theory in a plane-wave PAW code, using RPBE, a GGA functional, with spin. DFT starts from a learned potential's guess (PET-MAD or PET-OMat) where that lies near the starting structure, and from the starting structure too where the guess goes far. A few collinear magnetic orders are tried wherever a moment survives, and the relaxation keeps the starting symmetry unless such an order lowers it. All this is at 0 K, for perfectly ordered crystals, without zero-point energy, spin–orbit coupling, a Hubbard U or long-range dispersion forces."}, "structure": {"cell": {"a": 4.86, "c": 7.992}, "sites": [["Nb", "4f", "1/3", "2/3", 0.0643], ["Mn", "2a", 0, 0, 0], ["Mn", "6h", 0.829, 0.658, 0.25]], "relaxed_in": "RPBE", "starting_structure": "a calculated one from the Materials Project", "before_relaxation": {"space_group": "P6_3/mmc", "cell": {"a": 5.088, "c": 7.937}, "sites": [["Nb", "4f", "1/3", "2/3", 0.0601], ["Mn", "2a", 0, 0, 0], ["Mn", "6h", 0.8302, 0.6604, 0.25]]}}, "values": {"volume_Å3_per_atom": 13.62, "density_g_per_cm3": 8.24, "formation_energy_eV_per_atom": -0.146, "band_gap_eV": 0.0, "magnetic_order": "antiferromagnetic", "net_spin_moment_μB_per_formula_unit": 0.0, "largest_atomic_spin_moment_μB": 1.21}, "notes_on_the_results": {"notes": ["Relaxed NbMn₂: space group P6_3/mmc, 12 atoms in the primitive cell, 13.62 Å³ per atom, 8.24 g/cm³", "Neighbours: Nb has 12 Mn (9 at 2.85 and 3 at 2.86 Å) and 4 Nb (1 at 2.97 and 3 at 2.99 Å). Mn1 has 6 Mn at 2.46 Å and 6 Nb at 2.85 Å [icosahedron]. Mn2 has 6 Mn (2 at 2.37, 2 at 2.46 and 2 at 2.49 Å) and 6 Nb (4 at 2.85 and 2 at 2.86 Å) [icosahedron].", "Formation energy: −0.146 eV per atom, from bcc Nb (space group Im-3m) and α-Mn (space group I-43m, taken as ferrimagnetic, unlike the real metal).", "Magnetism: antiferromagnetic, with no net moment. Spins are opposed in 2/3 of the Mn2–Mn2 pairs at 2.37 Å and in none of the Mn1–Mn2 pairs at 2.46 Å. The moments within atomic spheres, whose radii are about 0.4 of each atom's shortest bond and so grow with it, are Nb ±0.06; Mn1 ±1.11; Mn2 ±1.21 and ±1.02 μB.", "This is the lowest state found from 31 collinear starts. On the structure relaxed from parallel spins, rougher runs with fewer k-points give the states these energies in meV per Mn, by the share of pairs that are opposed: this order (2/3 of Mn2–Mn2 at 2.35 Å, none of Mn1–Mn2 at 2.45 Å and none of Mn1–Mn1 at 3.98 Å), −14.1; none of Mn2–Mn2 at 2.35 Å, half of Mn1–Mn2 at 2.45 Å and none of Mn1–Mn1 at 3.98 Å (0.6 to 1.0 μB on Mn), −3.2; none of Mn2–Mn2 at 2.35 Å, half of Mn1–Mn2 at 2.45 Å and none of Mn1–Mn1 at 3.98 Å (0.7 to 1.0 μB on Mn), −3.2; parallel (0.5 to 0.9 μB on Mn), 0. With each relaxed and with the full k-points, this state lies 18.0 meV per Mn below parallel spins. The list leaves out further states, from +0.8 up.", "This order strains the crystal by up to 0.5% and shifts atoms by up to 0.02 Å, which is averaged out in the structure above.", "Band gap (RPBE): none, so it is a metal. The density of states at the Fermi level, averaged over about 0.1 eV, is 1.13 per eV per atom."]}, "run_times": {"this_calculation": ["RPBE single point, 10 runs (12 atoms): from 7 s (75 k-points, spin-polarised) to 1.8 min (700 k-points, spin-polarised) on 4 vCPUs, summing to 4.2 min.", "RPBE single point, 7 runs (spin-polarised): from 14 s to 56 s (both of those: 24 atoms, 160 k-points, light settings) on 16 vCPUs, summing to 3.3 min.", "RPBE relaxation, 5 runs (spin-polarised): from 11 s (12 atoms, 320 k-points, 5 steps) to 33 s (24 atoms, 128 k-points, 7 steps) on 16 vCPUs, summing to 1.9 min.", "RPBE single point, 11 runs (12 atoms, spin-polarised, light settings): from 20 s (245 k-points) to 6.2 min (320 k-points) on 4 vCPUs, summing to 29 min.", "RPBE single point, 15 runs (spin-polarised, light settings): from 44 s to 4.0 min (both of those: 12 atoms, 320 k-points) on 16 vCPUs, summing to 29 min.", "RPBE single point with band energies (24 atoms, 350 k-points, bands at 145 k-points, spin-polarised): 72 s on 16 vCPUs (Intel Xeon).", "Together these used 12 vCPU-hours."]}}